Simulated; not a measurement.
{"formula": "WMoTe4", "space_group": "Cmm2", "property": "one free layer's structure and bands, and the energy to peel it off the crystal", "method": {"name": "r²SCAN+rVV10, with HSE06 for the gap that is marked so", "program": "dft", "known_error": "In our tests its exfoliation energies lay within the wide scatter of measurements for three crystals and 35% under the one measurement for a fourth, the gaps of 11 monolayers were on average a fifth narrower than tunnelling spectra give on a substrate (which itself narrows them), and the ionisation energies of three dichalcogenides were within 0.15 eV of the usual values on a substrate, so that with the narrow gaps their affinities came out 0.4 to 0.6 eV too large, while wide-gap BN's ionisation energy was 1.5 eV too small. Those tests were all without HSE06."}, "notes": ["X lies along the layer's a, and Y along its b.", "The layer's other figures leave out spin–orbit coupling.", "The shortest contact between the crystal's layers is Te–Te.", "The layer was relaxed with about 14 Å of vacuum between its images, keeping its symmetry, and wasn't tested for distortions or unstable vibrations. Its cell is converged to about 0.3% by its stress, with any steps made between relaxations in fixed cells.", "The space group and the ground state are the bulk crystal's, as are the sizes of the errors in the later notes, though their warnings about the method hold for the layer too.", "The remaining notes are on the crystal's structure and ground state.", "Without spin–orbit coupling, a narrow gap in r²SCAN+rVV10 of a compound of Sb, Te, Hg or Tl can be too wide as well as too narrow.", "With spin–orbit coupling a gap in r²SCAN+rVV10 is usually too narrow, so it needn't be nearer the real one than the gap without."], "caution": "Some of these results are doubtful; see the notes after them.", "values": {"exfoliation_energy_meV_per_Å2": 20.2, "exfoliation_energy_meV_per_atom": 73, "exfoliation_energy_from_a_better_stacking_meV_per_Å2": 22.0, "layer_band_gap_eV": 1.17, "layer_gap_is_direct": true, "layer_valence_top_at": "a point 0.7 of the way from Γ to X", "layer_conduction_bottom_at": "a point 0.7 of the way from Γ to X", "layer_band_gap_hse06_eV": 1.48, "layer_band_gap_with_spin_orbit_eV": 0.97, "layer_ionisation_energy_eV": 4.98, "layer_electron_affinity_eV": 3.81, "layer_magnetic_order": "none", "layer_thickness_between_outermost_nuclei_Å": 3.59, "layer_strain_when_freed_percent": {"least": -0.4, "greatest": 0.2}, "layer_spacing_in_the_crystal_Å": 7.26, "shortest_contact_between_layers_Å": 4.07}, "structure": {"free_layer": {"layer_group_in_its_standard_setting": "pm2m", "cell": {"a": 3.539, "b": 6.131, "gamma": 90.0}, "columns": ["element", "x", "y", "height_Å"], "atoms": [["W", 0.0, 0.1664, 0.0], ["Mo", 0.5, 0.6678, 0.0], ["Te", 0.0, 0.8336, -1.797], ["Te", 0.5, 0.3341, -1.794], ["Te", 0.5, 0.3341, 1.794], ["Te", 0.0, 0.8336, 1.797]], "relaxed_in": "r²SCAN+rVV10"}, "bulk_crystal": {"cell": {"a": 3.553, "b": 14.522, "c": 6.121}, "sites": [["W", "2a", 0, 0, 0], ["Mo", "2b", 0, 0.5, 0.4983], ["Te", "4e", 0, 0.1238, 0.3332], ["Te", "4e", 0, 0.3766, 0.8327]], "relaxed_in": "r²SCAN+rVV10", "starting_structure": "a calculated one from the Open Quantum Materials Database"}}, "ground_state": {"method": "r²SCAN+rVV10", "program": "dft", "energy_above_hull_meV_per_atom": 25, "magnetic_order": "none"}, "notes_on_the_results": {"notes": ["By an estimate from runs of rigid layers, the crystal would gain 1.8 meV/Å² by sliding its layers to another stacking.", "Where the edges lie is less sure than the gap, since other valleys may come close.", "In HSE06, by the DFT code, at the same positions and without spin–orbit coupling, the layer's gap is 1.48 eV, direct or nearly so. The crystal's gap in HSE06 is 1.37 eV.", "In the DFT code's r²SCAN+rVV10, the layer's gap is 0.97 eV with spin–orbit coupling and 1.17 eV without.", "The remaining notes are on the crystal's structure and ground state.", "Another structure of this formula, one from Alexandria in space group Cm, lies 16 meV per atom below the crystal."]}, "run_times": {"this_property": ["r²SCAN+rVV10 single point, 30 runs (6 atoms): from 11 s to 22 s (both of those: 112 k-points) on 4 vCPUs (AMD EPYC), summing to 8.2 min.", "r²SCAN+rVV10 relaxation in a fixed cell, 4 runs (6 atoms, 28 k-points, cell with vacuum): from 15 s to 17 s (both of those: 4 steps) on 4 vCPUs (AMD EPYC), summing to 65 s.", "r²SCAN+rVV10 single point with band energies, 4 runs (6 atoms, cell with vacuum): from 17 s (28 k-points, bands at 16 k-points) to 28 s (28 k-points, bands at 53 k-points) on 4 vCPUs (AMD EPYC), summing to 90 s.", "HSE06 single point with band energies (6 atoms, 64 k-points, bands at 2 k-points, cell with vacuum): 22 s on 32 vCPUs (AMD EPYC).", "HSE06 single point with band energies (6 atoms, 135 k-points, bands at 8 k-points): 32 s on 16 vCPUs (AMD EPYC).", "r²SCAN+rVV10+SOC single point with band energies, 2 runs (6 atoms, 18 k-points): 16 s (bands at 15 k-points) and 22 s (with a search for the band edges over many further k-points) on 16 vCPUs (AMD EPYC).", "Together these used 73 vCPU-minutes."]}}